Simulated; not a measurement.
{"formula": "VCrC", "space_group": "Fdd2", "property": "plasma frequency and Fermi velocity", "method": {"name": "r²SCAN", "program": "The DFT code and BoltzTraP2 26.3.1", "known_error": "In our tests on 28 metals, its plasma frequencies missed the measured ones by 13% in the median and were mostly too high, most of all in the magnets Fe and FeSn, at 1.7 and 2.6 times the measured."}, "notes": ["BoltzTraP2 interpolated the bands from 528 irreducible k-points. The sums over the Fermi surface are at 300 K, without spin–orbit coupling. The plasma frequency is Drude's, unscreened. All electrons are taken to have one mean free path λ, which isn't calculated. Correlations that make electrons heavier are left out.", "These are the figures of the magnetic order that is given, and can change much with that order.", "The remaining notes are on the crystal's structure and ground state.", "r²SCAN puts the magnetic metals Cr, Fe and Co too low in energy beside many of their compounds, so one that has been made can seem unstable, most of all where that element is among its competing phases.", "r²SCAN can give a metal moments that are too large, or that the real one lacks, and can choose the wrong order."], "structure": {"cell": {"a": 8.854, "b": 9.872, "c": 5.708}, "sites": [["V", "16b", 0.1202, 0.0763, 0], ["Cr", "16b", 0.1205, 0.0757, 0.4949], ["C", "16b", 0.0003, 0.2468, 0.4982]], "relaxed_in": "r²SCAN", "starting_structure": "a calculated one from the Alexandria database"}, "values": {"plasma_frequency_eV": 2.64, "rms_fermi_velocity_1e5_m_per_s": 2.23, "resistivity_times_mean_free_path_1e-16_ohm_m2": 16.7, "lowest_plasma_frequency_eV": 2.48, "highest_plasma_frequency_eV": 2.76, "resistivity_times_mean_free_path_along_best_axis_1e-16_ohm_m2": 16.1, "resistivity_times_mean_free_path_along_worst_axis_1e-16_ohm_m2": 17.4}, "ground_state": {"method": "r²SCAN", "program": "dft", "energy_above_hull_meV_per_atom": 132, "magnetic_order": "antiferromagnetic"}, "notes_on_the_results": {"notes": ["The plasma frequency is 2.76 eV along a, 2.68 along c and 2.48 along b, with a root mean square of 2.64. On their own k-mesh, these sums have 0.56 states per eV and atom at the Fermi level.", "The resistivity times λ is 16.1 × 10⁻¹⁶ Ω m² along a, 16.7 along c and 17.4 along b, with a harmonic mean of 16.7."]}, "run_times": {"this_property": ["r²SCAN single point with band energies, 3 runs (12 atoms, 720 k-points, spin-polarised): from 51 s (bands at 167 k-points) to 66 s (bands at 528 k-points) on 16 vCPUs (AMD EPYC), summing to 3.0 min.", "BoltzTraP2, band interpolation and Boltzmann transport, 2 runs (12 atoms): 6 s (14 bands, 167 irreducible k-points) and 7 s (16 bands, 528 irreducible k-points) on 4 vCPUs (Intel Xeon).", "Together these used 48 vCPU-minutes."]}}